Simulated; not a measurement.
{"formula": "SrSiS3", "space_group": "C2/m", "property": "relaxed structure and formation energy", "method": {"name": "r²SCAN", "program": "dft", "known_error": "On compounds other than oxides and halides in our tests, it missed measured formation enthalpies by 0.06 eV per atom and volumes by 1.6% on average. Its competing phases and elements may have used one too. Put on one zero, their energies agreed within 0.13 meV per atom in nine of ten, but about one magnetic run in fifty ended in another state."}, "notes": ["A learned potential took the relaxation's first steps, and DFT finished it. No distortion of lower symmetry was looked for, except any that an order of spins or orbitals brings, so the crystal may be unstable against one.", "The hull is built from a list of measured and predicted phases of these elements, in the same method. Most of those were relaxed by a learned potential and then loosely by DFT, which in a few left the potential's cell as it was.", "A label such as S1 counts that element's sites, in the structure's order.", "Our list of phases has no other structure of this formula, so none was compared.", "The gap in r²SCAN is typically 20 to 30% too narrow, by our tests."], "values": {"formation_energy_eV_per_atom": -1.463, "energy_above_hull_meV_per_atom": 41, "cohesive_energy_eV_per_atom": 4.53, "band_gap_eV": 3.04, "gap_is_direct": false, "least_direct_gap_eV": 3.37, "density_g_per_cm3": 2.98, "volume_Å3_per_atom": 23.65, "magnetic_order": "none", "dimensions_of_bonding": 3, "is_polar": false, "nearest_neighbours_Å": {"Si–S": 2.07, "Sr–S": 3.1}, "neighbours": {"Sr": "8 S at 3.10 to 3.42 Å", "Si": "4 S (2 at 2.07 and 2 at 2.18 Å) [SiS₄ tetrahedron, angles 94 to 117°]", "S1": "2 Si at 2.18 Å (86° apart) and 2 Sr at 3.10 and 3.42 Å", "S2": "1 Si at 2.07 Å and 3 Sr (1 at 3.11, 1 at 3.14 and 1 at 3.22 Å)"}, "shortest_distances_of_other_pairs_Å": {"Si–Si": 2.98, "Sr–Si": 3.81}, "lowest_mixture_of_other_formulas": [{"formula": "SrSi2S5", "space_group": "I-42d", "share_of_atoms": 0.533, "formation_energy_eV_per_atom": -1.229, "structure_is_from": "our own calculations"}, {"formula": "Sr2SiS4", "space_group": "P2_1/m", "share_of_atoms": 0.467, "formation_energy_eV_per_atom": -1.819, "structure_is_from": "the Materials Project"}], "energy_above_that_mixture_meV_per_atom": 41}, "structure": {"cell": {"a": 11.305, "b": 8.831, "c": 4.744, "beta": 93.04}, "sites": [["Sr", "4i", 0.203, 0, 0.7487], ["Si", "4g", 0, 0.3315, 0], ["S", "4i", 0.4011, 0, 0.2268], ["S", "8j", 0.1263, 0.2081, 0.2345]], "relaxed_in": "r²SCAN", "before_relaxation": {"source": "a calculated one from the Alexandria database", "space_group": "C2/m", "cell": {"a": 11.442, "b": 8.828, "c": 4.808, "beta": 94.08}, "sites": [["Sr", "4i", 0.2036, 0, 0.7548], ["Si", "4g", 0, 0.3313, 0], ["S", "4i", 0.4028, 0, 0.2252], ["S", "8j", 0.1278, 0.2077, 0.2337]]}}, "notes_on_the_results": {"notes": ["Through its 8 S, Sr shares faces with 2 Sr, edges with 4 Sr and 2 Si, and corners with 6 Si. Through its 4 S, Si shares edges with 2 Sr and 1 Si, and corners with 6 Sr.", "The formation energy is relative to fcc Sr (ferromagnetic in r²SCAN, unlike the real metal; the moments lower that metal by about 8 meV per Sr atom), diamond Si and orthorhombic S₈.", "No moments survive from a start with parallel spins.", "The band gap is indirect, from the zone-boundary point k = (1, 0, 0) to the zone-boundary point k = (0.5, 0.5, 0). The least direct gap lies at the zone-boundary point k = (0.5, 0.5, 0). Here k is in the reciprocal axes of the conventional cell."]}, "run_times": {"relaxation_and_ground_state": ["The learned potential PET-MAD, first guess at the structure, which DFT may not use (10 atoms): 20 s on 4 vCPUs (Intel Xeon).", "r²SCAN single point, 2 runs (10 atoms): 11 s (45 k-points, spin-polarised) and 14 s (192 k-points) on 4 vCPUs (AMD EPYC).", "r²SCAN relaxation (10 atoms, 45 k-points, 5 steps): 15 s on 4 vCPUs (AMD EPYC).", "r²SCAN single point with band energies (10 atoms, 45 k-points, bands at 100 k-points): 9 s on 16 vCPUs (AMD EPYC).", "r²SCAN single point with band energies (10 atoms, 45 k-points, bands at 43 k-points): 12 s on 4 vCPUs (AMD EPYC).", "Together these used 7.2 vCPU-minutes."]}}